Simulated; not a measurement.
{"molecule": "MoCl5(AsH3)", "what": "The cross section and rate for the ionisation of (arsine)pentachloromolybdenum by electrons, with its polarisability, in the gas", "formula": "H3AsCl5Mo", "ligands": {"AsH3": "arsine"}, "about": "Each species is calculated as one molecule in vacuum, in its lowest form found. Molecules are chosen to fill series, and some have never been made.", "series": ["The ions of MCl5(AsH3), in the gas", "The ions of MoCl5L (L neutral), in the gas"], "method": {"structure": "The lowest form found of the neutral, a doublet, from starts that the learned potential OrbMol-v2 proposed. It was relaxed in ωB97X-D3(BJ), in PySCF.", "cross_section": "The binary-encounter-Bethe (BEB) model of Kim and Rudd (Phys. Rev. A 50, 3954), a formula with no fitted constant, on the binding and kinetic energies of Hartree–Fock orbitals from PySCF 2.15.1. Those are in def2-TZVP. The level with the largest share (82%) of the orbital that ωB97X-D3(BJ)'s ion lacks is moved to ωB97M-V's vertical ionisation energy, as is any that lies above that, and the others keep Hartree–Fock's energies, which are often too deep. The rates depend strongly on those levels, so they're rougher than the peak. It's the total over all the ions that a collision gives, but leaves out excitation followed by autoionisation. Orbitals of like energies are listed together. Atoms beyond Ne have that basis uncontracted, and SBKJC core potentials, after Huo and Kim (Chem. Phys. Lett. 319, 576). Ionisation from those cores is left out.", "on_G₀W₀'s_levels": "The same sum, on ωB97X-D3(BJ)'s orbitals in that basis, with their binding energies from PySCF's G₀W₀ (density-fitted, by analytic continuation), and with no level moved. Each estimates a band of the photoelectron spectrum, without spin–orbit coupling, though beyond about 20 eV a real band often breaks up into satellites. Levels that DFT puts deeper than 40 eV only keep DFT's energies, and are marked so. A level's make-up is Löwdin's, in the free atoms' orbitals. Each spin has levels of its own, which only roughly stand for the ion's multiplets.", "dipole_and_polarisability": "ωB97M-V without its VV10 term, in PySCF, with all electrons in x2c-TZVPPall and diffuse functions. The polarisability is the electronic part alone, from the dipole in small static fields."}, "checks_against_measurements": ["On 1 measured peak cross section of a transition metal's compound, BEB on Hartree–Fock's levels is off by 0.30 Å² (2.0%), but that is too few to judge. BEB on G₀W₀'s levels is off by 9.7%.", "The rates, and the cross sections away from the peak, aren't checked.", "On 23 measured first photoelectron bands of transition metals' compounds (mostly closed shells), G₀W₀ is off by a mean of 0.25 eV (2.6%) and at most 0.7 eV, which passes the limit of 5% that was set beforehand. Their deeper levels aren't checked.", "On 16 measured polarisabilities (of hydrides, halides, three metallocenes and OsO4), ωB97M-V is off by a mean of 0.31 Å³ (3.6%), which passes the limit of 6% that was set beforehand, as do its trends. It had no case like this one, so this counts as unchecked."], "doubts": ["Some of these results are doubtful; see the notes after them."], "vertical_ionisation_energy_eV": {"ωB97M-V": 9.08, "PBE0-D3(BJ)": 8.74, "r²SCAN-D4": 8.38, "B2GP-PLYP-D3(BJ)": 8.36}, "Hartree–Fock_orbitals_[binding_eV,kinetic_eV,electrons]": [[11.0, 24.0, 2], [11.5, 26.3, 1], [11.8, 26.4, 1], [11.9, 41.6, 1, "moved to the ionisation energy"], [12.4, 25.1, 7], [12.5, 24.4, 3], [14.0, 24.1, 4], [14.5, 22.0, 6], [14.8, 21.3, 1], [15.6, 30.2, 2], [15.7, 24.0, 2], [16.0, 16.5, 4], [16.3, 25.9, 1], [16.6, 29.7, 1], [17.3, 40.5, 1], [25.0, 10.5, 2], [29.3, 16.0, 6], [30.2, 15.2, 4], [54.1, 50.8, 2], [55.8, 50.8, 2], [57.1, 50.7, 2], [86.5, 33.5, 1], [88.3, 33.3, 1]], "BEB_cross_section_Å²": {"10 eV": 0.0646, "12 eV": 0.365, "15 eV": 2.63, "20 eV": 8.49, "30 eV": 16.3, "50 eV": 22.5, "70 eV": 23.6, "100 eV": 22.7, "200 eV": 17.7, "500 eV": 10.2, "1000 eV": 6.12}, "its_peak": {"eV": 71, "Å²": 23.6}, "BEB_rate_coefficient_for_Maxwellian_electrons_m³_per_s": {"kT = 2 eV": {"value": 4e-16, "with_the_methods'_highest_and_lowest_ionisation_energies": [4e-16, 4.6e-16]}, "kT = 3 eV": {"value": 3.9e-15, "with_the_methods'_highest_and_lowest_ionisation_energies": [3.9e-15, 4.1e-15]}, "kT = 5 eV": {"value": 2.9e-14, "with_the_methods'_highest_and_lowest_ionisation_energies": [2.9e-14, 3e-14]}, "kT = 10 eV": {"value": 1.6e-13, "with_the_methods'_highest_and_lowest_ionisation_energies": [1.6e-13, 1.6e-13]}}, "on_G₀W₀'s_levels": {"G₀W₀_levels_[binding_eV,kinetic_eV,electrons,make-up]": [[9.1, 48.7, 1, "51% Cl 3p, 47% Mo 4d"], [10.3, 24.1, 2, "60% Cl 3p, 22% As 4p"], [10.4, 26.7, 1, "100% Cl 3p"], [10.7, 26.7, 1, "100% Cl 3p"], [11.2, 25.1, 5, "99% Cl 3p"], [11.4, 25.0, 5, "96% Cl 3p"], [12.7, 24.4, 4, "92% Cl 3p"], [13.2, 21.8, 3, "70% Cl 3p"], [13.4, 23.6, 4, "58% Cl 3p, 21% Mo 4d"], [14.0, 30.5, 3, "57% Cl 3p, 36% Mo 4d"], [14.1, 24.7, 2, "77% Cl 3p"], [14.6, 27.8, 2, "48% Cl 3p, 28% Mo 4d"], [14.8, 16.8, 2, "36% As 4p, 33% H 1s"], [14.8, 18.2, 2, "33% As 4p, 30% H 1s"], [22.2, 10.7, 2, "61% As 4s, 31% H 1s"], [24.4, 16.1, 6, "94% Cl 3s"], [25.2, 15.2, 4, "84% Cl 3s"], [48.7, 50.5, 3, "98% Mo 4p", "DFT's"], [49.5, 50.5, 3, "98% Mo 4p", "DFT's"], [76.4, 33.4, 2, "97% Mo 4s", "DFT's"]], "BEB_cross_section_Å²": {"10 eV": 0.0533, "12 eV": 1.01, "15 eV": 4.76, "20 eV": 11.9, "30 eV": 20.8, "50 eV": 27.2, "70 eV": 28.0, "100 eV": 26.6, "200 eV": 20.3, "500 eV": 11.6, "1000 eV": 6.92}, "its_peak": {"eV": 66, "Å²": 28.1}, "BEB_rate_coefficient_for_Maxwellian_electrons_m³_per_s": {"kT = 2 eV": 7e-16, "kT = 3 eV": 6.2e-15, "kT = 5 eV": 4.1e-14, "kT = 10 eV": 2.1e-13}, "agreement": "Its first level, at 9.14 eV, is 1% above ωB97M-V's vertical ionisation energy without its spin–orbit shift. Its peak is 19% above that on Hartree–Fock's levels, and its rate at kT = 3 eV is 59% above theirs."}, "in_ωB97M-V": {"dipole_moment_D": 2.91, "mean_polarisability_Å³": 23.5}, "atoms_in_ωB97X-D3(BJ)_Å": "Mo 0.000 0.000 0.000; Cl -1.806 -0.617 -1.117; Cl 1.658 -1.301 -0.886; Cl 0.727 1.694 -1.383; Cl -0.980 1.578 1.376; Cl -0.005 -1.442 1.780; As 2.016 0.995 1.351; H 2.038 0.715 2.822; H 2.105 2.486 1.322; H 3.407 0.601 0.950", "notes_on_the_results": {"doubts": ["ωB97M-V lies 0.34 eV outside the other functionals' range for the vertical ionisation energy, so the main value is unsure. In smaller compounds of transition metals where it did so, CCSD(T) usually lay towards the others."]}, "run_times": ["ωB97X-D3(BJ) relaxations of a neutral species, with its vibrations, and its single points in four functionals and with spin–orbit coupling, and its ions at that structure, its Hartree–Fock orbitals and its dipole in small fields, in PySCF (10 atoms): 3,787 s on 8 vCPUs (AMD EPYC).", "ωB97X-D3(BJ) single points of a neutral and its cation, with the neutral's Hartree–Fock orbitals and G0W0 levels, in PySCF (10 atoms): 603 s on 8 vCPUs (AMD EPYC)."]}